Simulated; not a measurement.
{"formula": "CaAgAs", "space_group": "Pnma", "property": "refractive index and optical absorption", "method": {"name": "r²SCAN by independent particles, moved to HSE06's gap, without excitons, local fields, phonons or spin–orbit coupling", "program": "dft", "known_error": "In our tests on 54 crystals with direct gaps over 1.2 eV, it missed the refractive index measured below the gap by 3% on average, while Abbe numbers were about a quarter too high, and absorption near the edge was often only half the measured."}, "notes": ["The onsets share the error of HSE06's gap. In our tests on 80 compounds of Cu or Ag, HSE06 missed the measured gap by 0.35 eV on average, and was usually too narrow."], "caution": "Some of these results are doubtful; see the notes after them.", "values": {"refractive_index_at_long_wavelengths": 3.57, "electronic_permittivity": 12.7, "refractive_index_at_589_nm": 4.32, "refractive_index_at_589_nm_by_polarisation": {"along a": 4.24, "along b": 3.76, "along c": 4.9}, "birefringence_at_long_wavelengths": 0.146, "birefringence_at_589_nm": 1.145, "abbe_number": null, "onset_of_direct_absorption_at_1_per_μm_eV": 0.5, "onset_above_band_gap_eV": 0.07, "onset_of_direct_absorption_at_10_per_μm_eV": 1.87, "direct_absorption_at_589_nm_per_μm": 17, "efficiency_of_an_ideal_solar_cell_0.5_μm_thick_by_direct_absorption_percent": 9.4}, "structure": {"cell": {"a": 7.294, "b": 4.285, "c": 8.241}, "sites": [["Ca", "4c", 0.0339, 0.25, 0.1838], ["Ag", "4c", 0.1341, 0.25, 0.558], ["As", "4c", 0.2496, 0.25, 0.8752]], "relaxed_in": "r²SCAN", "starting_structure": "a calculated one from the Open Quantum Materials Database"}, "ground_state": {"method": "r²SCAN", "program": "dft", "energy_above_hull_meV_per_atom": 14, "magnetic_order": "none"}, "notes_on_the_results": {"notes": ["Every transition is moved up by 0.21 eV, which makes the least direct gap 0.42 eV, as in HSE06. That is also its band gap.", "The transition across r²SCAN's least direct gap, at Γ, is allowed: its Kane energy 2|p|²/m is 1.54 eV, as a mean over polarisations (0.00 along a, 4.6 along b and 0.00 along c).", "Some polarisation reaches 1 per μm at 0.42 eV, and at 1.22 eV all of them do, a spread of 0.80 eV. By axis, it is first reached at 0.87 eV along a, 0.42 eV along b and 1.22 eV along c.", "Up to 7 eV, the mean ε₂, smoothed by 0.1 eV, has a peak of 18 at 3.3 eV.", "Light of 589 nm lies above the direct gap, so the index there is the real part of a complex one, which we haven't tested and which can change fast with the wavelength. The mean index rises by 0.0236 from 656 to 486 nm, for an Abbe number of 140.9, which doesn't count, since the crystal absorbs at or near those wavelengths.", "Sunlight (AM1.5G) offers 66.8 mA/cm² above the band gap of 0.42 eV, of which a film 500 nm thick on a mirror, with no reflection at its front, absorbs 58.8. With only the radiative loss of a perfect absorber with that gap, a film's efficiency would be 9.4%. That is as uncertain as the absorption near the edge.", "The shift exceeds the gap that it corrects, so the strength of the absorption near the edge is uncertain.", "The remaining notes are on the crystal's structure and ground state.", "The crystal lies 14 meV per atom above another structure of this formula, a measured one (COD 7209305) in space group P-62m.", "In r²SCAN, a gap as narrow as this crystal's is often half the real one, or less."]}, "run_times": {"this_property": ["HSE06 single point with band energies, 2 runs (12 atoms, 72 k-points): 27 s (bands at 3 k-points) and 40 s (bands at 4 k-points) on 16 vCPUs (AMD EPYC).", "r²SCAN single point with independent-particle optics (12 atoms, 144 k-points, 72-point k-mesh for the optics, 157 bands, k·p interpolation between the k-points): 82 s on 4 vCPUs (AMD EPYC).", "r²SCAN single point with independent-particle optics (12 atoms, 144 k-points, 1 k-point for the optics, 36 empty bands): 26 s on 4 vCPUs (AMD EPYC).", "Together these used 25 vCPU-minutes."]}}